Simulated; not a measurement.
{"formula": "MgMnTeO6", "space_group": "P-31c", "property": "magnetocrystalline anisotropy and orbital moments", "method": {"name": "r²SCAN with spin–orbit coupling, in the projected form, by second variation", "program": "dft", "known_error": "On insulators with first-row d³ or high-spin d⁵ ions in our tests, it missed the measured anisotropy by up to 0.35 meV per magnetic atom. On eight of those in the DFT code, second variation missed by up to 0.13 meV, which was half of that crystal's measured value, and gave the wrong sign for one with a tiny anisotropy. r²SCAN has no unique form for spins that can tilt. On 60 random magnets with small cells, in the DFT code but with older PAW data and coarser k-meshes, the spin–orbit part in its multicollinear form, which we trust less, differed from the projected form's by a median of 21%, and had the other sign for 6. In the projected form, second variation came within 10% of self-consistent runs for 56 of the 58 of those that had both."}, "notes": ["These values belong to the calculated collinear order, which may well not be the real one, and another order would have others.", "Spin–orbit coupling is added to the collinear state by second variation. In r²SCAN the spin moments within atomic spheres are Mn ±2.48 μB. This calculation leaves out the U, so its moments and gap differ from the ground state's. Without spin–orbit coupling, and on a rough k-mesh, the gap is about 2.6 eV.", "The anisotropy is for 0 K, and includes the dipolar energy. We haven't tested the orbital moments against measurements.", "The remaining notes are on the crystal's structure and ground state.", "In our tests on oxides, the gap in r²SCAN with a U missed measured ones by 0.5 eV on average, and was about as often too wide as too narrow.", "r²SCAN+U can choose the wrong magnetic order, or give one to a crystal that really has none."], "values": {"anisotropy_constant_MJ_per_m3": 0.18, "anisotropy_energy_meV_per_magnetic_atom": 0.11, "easy_axis": "[−0.03 0 1]", "hard_axis": "[120]", "direction_is_clear_of_the_known_error": false, "orbital_moments_μB": {"spins along [−0.03 0 1]": {"Mn": -0.014}, "spins along [1 0 0.01]": {"Mn": -0.013}}}, "structure": {"cell": {"a": 4.971, "c": 9.061}, "sites": [["Mg", "2b", 0, 0, 0], ["Mn", "2c", "1/3", "2/3", 0.25], ["Te", "2d", "2/3", "1/3", 0.25], ["O", "12i", 0.0038, 0.3579, 0.1351]], "relaxed_in": "r²SCAN+U (U = 1.7 eV on Mn)", "starting_structure": "a calculated one from the Alexandria database"}, "ground_state": {"method": "r²SCAN+U", "program": "dft", "energy_above_hull_meV_per_atom": 0, "magnetic_order": "antiferromagnetic"}, "notes_on_the_results": {"notes": ["In the calculated order, spins are opposed in 2/3 of the Mn–Mn pairs at 4.97 Å and in 1/3 at 5.36 Å. The real crystal's pattern can be another.", "The easiest direction comes out as [−0.03 0 1]. Spins along [1 0 0.01] cost 0.107 meV per magnetic atom more, and along [120], the hardest, 0.130. The barrier between the first two is K = 0.177 MJ/m³. In our tests on insulators semilocal functionals have missed by as much as this K, so which direction is easiest is in some doubt. The order has less symmetry than the crystal, and this is for the domain whose spins are reversed by the shortest step along [110] and kept by that along a.", "In meV per magnetic atom, the energy along [1 0 0.01] less that along [−0.03 0 1] is made of +0.110 from spin–orbit coupling in second variation and −0.003 from the dipolar fields between the atoms (without a sample's shape). Half the change in each element's spin–orbit energy is Mg +0.000, Mn +0.089, Te +0.015, O +0.006. That splits what two elements cause together equally between them, and would add up to the first part if second order were exact.", "Orbital moments are means over a site's atoms, projected on orthogonalised (Löwdin) atomic orbitals, in second variation, and positive where parallel to the atom's spin.", "The dipolar part is summed over the spin density of the run without spin–orbit coupling. It leaves out each atom's field on itself, taking an atom to be all the points that lie nearest to it. With touching spheres as the atoms, it would be +0.000 meV per magnetic atom, in place of −0.003.", "In its projected form, r²SCAN sees the spin density only along the direction that is being tested, so a tilt of the spins away from that direction has no exchange field.", "The finest k-mesh has 360 points, with a smearing of 0.05 eV. The directions are compared by their free energies at that smearing. The PAW data and the cutoff, of 594 eV, are the defaults of the DFT code."]}, "run_times": {"this_property": ["r²SCAN single point (36 atoms, 45 k-points, spin-polarised): 77 s on 8 vCPUs (Intel Xeon).", "NumPy and SciPy, dipolar sum over the spin density: 37 s on 8 vCPUs (Intel Xeon).", "r²SCAN single point with force-theorem magnetic anisotropy, continued from the converged state (36 atoms, 45 k-points, 360-point k-mesh for the non-self-consistent bands, spin-polarised): 15 min on 8 vCPUs (Intel Xeon).", "Together these used 2.2 vCPU-hours."]}}